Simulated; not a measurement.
{"formula": "Tb4Co2C3", "space_group": "P2/m", "property": "Bader charges", "method": {"name": "r²SCAN, with Bader's analysis of the density", "program": "our DFT code", "known_error": "In our tests on ten compounds of lanthanides with 4f in the core, our DFT code's charge on the lanthanide was 0.03 to 0.08 e higher than VASP's, and no other element's differed by more."}, "notes": ["Sites are numbered by element in the order of the structure's list, and are given only where an element's atoms differ by 0.05 e or more.", "A Bader charge is not an oxidation state: in a salt it's usually smaller, and in an alloy it also counts how the atoms share the space.", "Our own script averages the atoms' charges, and gives any maximum of the density on a bond between two like atoms of a non-metal or metalloid to those atoms.", "Electrons between the atoms, as in an electride, count as an atom's unless the density has a maximum there.", "The remaining notes are on the crystal's structure and ground state.", "Tb is calculated as trivalent, with its 4f electrons held in the core, so their moment and levels are left out. Its PAW file is pslibrary's, regenerated with an added f projector that was set by agreement with VASP.", "r²SCAN can give a metal moments that are too large, or that the real one lacks, and can choose the wrong order."], "structure": {"cell": {"a": 7.131, "b": 3.619, "c": 12.961, "beta": 105.92}, "sites": [["Tb", "2m", 0.1112, 0, 0.2123], ["Tb", "2m", 0.2486, 0, 0.4979], ["Tb", "2m", 0.4036, 0, 0.775], ["Tb", "2n", 0.2394, 0.5, 0.0134], ["Co", "2n", 0.0744, 0.5, 0.6486], ["Co", "2n", 0.4215, 0.5, 0.3547], ["C", "1a", 0, 0, 0], ["C", "1h", 0.5, 0.5, 0.5], ["C", "2m", 0.0744, 0, 0.6464], ["C", "2n", 0.3483, 0.5, 0.2052]], "relaxed_in": "r²SCAN", "starting_structure": "a calculated one from the Open Quantum Materials Database"}, "values": {"mean_charges_e": {"Tb": 1.47, "Co": -0.19, "C": -1.83}, "charges_of_unlike_sites_e": {"Tb1": 1.62, "Tb2": 1.7, "Tb3": 1.26, "Tb4": 1.28, "Co1": -0.24, "Co2": -0.13, "C1": -2.19, "C2": -1.63, "C3": -1.65, "C4": -1.93}, "mean_basin_volumes_Å3": {"Tb": 19.7, "Co": 17.7, "C": 15.5}}, "ground_state": {"method": "r²SCAN", "program": "our DFT code", "energy_above_hull_meV_per_atom": 0, "magnetic_order_without_4f_moments": "ferrimagnetic"}, "run_times": {"this_property": ["Our DFT code, r²SCAN single point with Bader charges (36 atoms, 144 k-points, spin-polarised): 3.7 min on 32 vCPUs (AMD EPYC)."]}}